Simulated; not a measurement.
{"title": "AsH₃(g) → AsH₂* + H*, at neighbouring atoms of two dimers in one row (bare Si and bare Ge) on Si(001)-2×1", "sort": "dissociative adsorption", "process": "epitaxy on Si from the vapour, or its doping, pretreatment or contamination", "equation": "AsH₃(g) → AsH₂* + H*", "surface": "Si(001)-2×1: rows of dimers, eight to a cell. It is clean. The site is neighbouring atoms of two dimers in one row (Si and Ge), which are bare. In the equation, * marks a group on the surface.", "molecules": ["arsine"], "series": [{"series": "dissociative adsorption, as the site's atoms change (reaction: AsH₃(g) → AsH₂* + H*; crystal: Si; face: (001)-2×1; cover of the other sites: none; site: neighbouring atoms of two dimers in one row)", "what_changes": "the site's atoms", "here": "at neighbouring atoms of two dimers in one row (bare Si and bare Ge)"}, {"series": "dissociative adsorption, as the reaction changes (crystal: Si; face: (001)-2×1; cover of the other sites: none; at neighbouring atoms of two dimers in one row (bare Si and bare Ge))", "what_changes": "the reaction", "here": "AsH₃(g) → AsH₂* + H*"}, {"series": "dissociative adsorption, as the site changes (reaction: AsH₃(g) → AsH₂* + H*; crystal: Si; face: (001)-2×1; cover of the other sites: none; site's atoms: Si and Ge)", "what_changes": "the site", "here": "at neighbouring atoms of two dimers in one row (bare Si and bare Ge)"}], "method": {"slab": "The slab has 7 atomic layers, and was built at the bulk's r²SCAN+rVV10 lattice constants. Its lowest two layers are held, as is the underside's ending of H. The top's reconstruction and cover were chosen, and weren't tested against others. For this record DFT relaxed all but the 64 held atoms of the slab's 144 (GeSi₁₁₁H₃₂), in a periodic cell of 15.37 by 15.37 Å at 90° (2.36 nm²) that is 25 Å high.", "dft": "Plane-wave PAW DFT in our DFT code, with a cutoff of 510 eV (around which the plane waves fade out), the single k-point (0.25, 0.25), Gaussian smearing of 0.02 eV and a dipole correction. Each gas is one molecule in a box, at the same cutoff. Structures were converged on r²SCAN+rVV10's own forces, to 0.03 eV/Å unless a doubt says otherwise, by our optimiser, in which a learned potential only chooses the next point. Each energy is then a single point with a search for lower electronic states, magnetic ones included. The values in HSE06-D3(BJ), rev-vdW-DF2 and RPBE are such single points on r²SCAN+rVV10's structures, and not those methods' own minima or saddles. RPBE has no dispersion term, so can put a state that dispersion binds, as it does a large adsorbed molecule, far too high.", "search": "Paths were searched with the potential PET-MAD (PET-MAD-S 1.6, learned from r²SCAN without spin), with D3(BJ) added. From 2 choices of reacting atoms it relaxed 99 poses with the bonds half made, tried to climb from 13 of them to saddles, and drove the bonds from 10 other starts, and found 11 paths, repeats included. The choices were of these sorts: AsH₂ goes to the Si atom and H to the Ge atom; AsH₂ goes to the Ge atom and H to the Si atom. 2 of the lowest paths were then tried in DFT. The record gives one that runs downhill from the gas if there is one, and otherwise the lowest, preferring those without side reactions. Each saddle has a negative curvature in DFT, and was followed down on both sides. A lower path, or another reaction altogether, may exist. Any barrier between the gas and the path's start wasn't searched for in DFT.", "zero_point_terms": "They are harmonic, from the vibrations of 11 atoms at and around the reacting bonds, with all the others held. Each is for r²SCAN+rVV10's own states, and needn't suit a method whose value is between others.", "warnings": "The optimiser's points go through the program's interface for dynamics, which can warn of a trajectory's energy whenever the search jumps to an unrelated structure. A real change of electronic state at a given structure shows against its single point, and is then listed as a doubt."}, "known_errors": ["This sort of step missed our check against measurements. Against 3 measured activation energies of hydrides' and HCl's sticking on Si(001) and Ge(001), with zero-point terms added and the lowest of our mechanisms for each, r²SCAN+rVV10 was off by 0.33 eV on average (98% of their mean size), and too low in each. On the same structures the error was 0.26 eV (77%) in HSE06-D3(BJ), 0.21 eV (62%) in rev-vdW-DF2, 0.19 eV (57%) in RPBE. An apparent activation energy of sticking is only a rough measure of the saddle's energy from the gas.", "In 94 random steps of this kind, a second search with two to four times the tries found a path more than 0.1 eV lower, or one with no barrier, in 6, where barriers averaged 1.0 eV. Six slower ones hadn't ended, and neither search can find a mechanism that wasn't among its routes.", "On our structures, mostly of non-metals, VASP's single points repeated 133 of r²SCAN+rVV10's barriers to 0.008 eV on average (1% of their mean size), and 159 reaction energies to 0.012 eV (1%). A finer k-mesh moved such values by under 0.01 eV on average (under 1%), and by 0.17 eV at most.", "Energies are electronic ones, extrapolated to no smearing, with no zero-point, thermal or entropy terms and no spin–orbit coupling. They hold for this slab and coverage, and the slab's size wasn't varied for this case."], "doubts": ["Some of these results are doubtful; see the notes after them."], "reacting_bonds": {"site_and_mechanism": "AsH₂ goes to the Si atom and H to the Ge atom", "bonds_to_form": ["As145–Si11", "H146–Ge15"], "bonds_to_break": ["As145–H146"]}, "outcome": "One saddle was found on the path.", "values": [{"quantity": "barrier", "definition": "The energy of the saddle less that of the path's start.", "eV": {"r²SCAN+rVV10": 0.37, "HSE06-D3(BJ)": 0.48, "rev-vdW-DF2": 0.39, "RPBE": 0.42}, "agreement": "The slab's 3 methods with dispersion span 0.11 eV, or 30% of r²SCAN+rVV10's value.", "zero_point_term_to_add_eV": {"r²SCAN+rVV10": -0.1}}, {"quantity": "saddle's energy from the gas", "definition": "The energy of the saddle less that of the reactants apart. It's negative where the saddle lies below the gas's level.", "eV": {"r²SCAN+rVV10": -0.61, "HSE06-D3(BJ)": -0.7, "rev-vdW-DF2": -0.43, "RPBE": 0.04}, "agreement": "The slab's 3 methods with dispersion agree on the sign, and span 0.27 eV, or 44% of r²SCAN+rVV10's value. RPBE, without dispersion, has the opposite sign to r²SCAN+rVV10.", "zero_point_term_to_add_eV": {"r²SCAN+rVV10": -0.02}}, {"quantity": "reverse barrier", "definition": "The energy of the saddle less that of the path's end.", "eV": {"r²SCAN+rVV10": 1.33, "HSE06-D3(BJ)": 1.29, "rev-vdW-DF2": 1.04, "RPBE": 1.09}, "agreement": "The slab's 3 methods with dispersion span 0.29 eV, or 22% of r²SCAN+rVV10's value.", "zero_point_term_to_add_eV": {"r²SCAN+rVV10": -0.08}}, {"quantity": "adsorption energy", "definition": "The energy of the path's start less that of the reactants apart. It's negative where the gas binds. In that state Si11–As145 formed already, though none of the step's bonds has parted. Only places near the reacting sites were searched.", "eV": {"r²SCAN+rVV10": -0.99, "HSE06-D3(BJ)": -1.17, "rev-vdW-DF2": -0.82, "RPBE": -0.39}, "agreement": "The slab's 3 methods with dispersion agree on the sign, and span 0.35 eV, or 35% of r²SCAN+rVV10's value. RPBE, without dispersion, has the same sign as r²SCAN+rVV10.", "zero_point_term_to_add_eV": {"r²SCAN+rVV10": 0.08}}, {"quantity": "reaction energy", "definition": "The energy of the path's end less that of the reactants apart. It's negative where the step releases energy. The product is the minimum in which this path ends, relaxed again from a start with unpaired spins, and may not be the lowest.", "eV": {"r²SCAN+rVV10": -1.95, "HSE06-D3(BJ)": -1.99, "rev-vdW-DF2": -1.47, "RPBE": -1.06}, "agreement": "The slab's 3 methods with dispersion agree on the sign, and span 0.52 eV, or 27% of r²SCAN+rVV10's value. RPBE, without dispersion, has the same sign as r²SCAN+rVV10.", "zero_point_term_to_add_eV": {"r²SCAN+rVV10": 0.06}}, {"quantity": "reaction energy to the lowest product found", "definition": "The same equation's energy, to the lowest product of a separate search over sites and conformers, which a learned potential proposed and DFT relaxed. No path to that product was calculated. This case's series take this value. Its route or site, before it relaxed: AsH₂ goes to the Ge atom and H to the Si atom. In it Si11 is bonded to H146, Si27, Si23 and Si12; Ge15 is bonded to Si31, Si27, As145 and Si16; As145 is bonded to H147, H148 and Ge15; H146 is bonded to Si11.", "eV": {"r²SCAN+rVV10": -2.01, "HSE06-D3(BJ)": -2.03, "rev-vdW-DF2": -1.56, "RPBE": -1.17}, "agreement": "The slab's 3 methods with dispersion agree on the sign, and span 0.47 eV, or 23% of r²SCAN+rVV10's value. RPBE, without dispersion, has the same sign as r²SCAN+rVV10."}], "rate_constants": {"about": "log₁₀ of rates in s⁻¹ over one saddle at one site, by harmonic transition-state theory. Each takes its method's energies, and r²SCAN+rVV10's quantum vibrations of the atoms that the zero-point terms cover, with those under 50 cm⁻¹ raised to that. The spread is that of the methods with dispersion. It isn't the whole error, since tunnelling, other paths, anharmonic motion and the other atoms' entropy are left out. None is given where a barrier is too low for the theory, or from a molecule that the method binds by under 3kT. They haven't been checked against measurements, and aren't rates of growth or etching.", "tables": [{"of": "From the gas over the saddle. It's for a free site and an ideal gas at 1 Torr, and holds while adsorbed molecules mostly desorb again. None is given where they would mostly fill the site.", "rates": [{"celsius": 600, "log10_per_second": {"r²SCAN+rVV10": null, "HSE06-D3(BJ)": null, "rev-vdW-DF2": 4.4, "RPBE": 1.7}}, {"celsius": 800, "log10_per_second": {"r²SCAN+rVV10": null, "HSE06-D3(BJ)": null, "rev-vdW-DF2": 4.1, "RPBE": 1.9}}, {"celsius": 1000, "log10_per_second": {"r²SCAN+rVV10": null, "HSE06-D3(BJ)": null, "rev-vdW-DF2": 3.9, "RPBE": 2.0}}]}, {"of": "From the path's start over the saddle. The molecule can desorb instead, so this doesn't rank gases by how readily they react.", "rates": [{"celsius": 400, "log10_per_second": {"r²SCAN+rVV10": 10.2, "HSE06-D3(BJ)": 9.4, "rev-vdW-DF2": 10.0, "RPBE": 9.8}, "spread_in_decades": 0.8}, {"celsius": 600, "log10_per_second": {"r²SCAN+rVV10": 10.7, "HSE06-D3(BJ)": 10.1, "rev-vdW-DF2": 10.6, "RPBE": 10.4}, "spread_in_decades": 0.6}, {"celsius": 800, "log10_per_second": {"r²SCAN+rVV10": 11.0, "HSE06-D3(BJ)": 10.5, "rev-vdW-DF2": 10.9, "RPBE": 10.8}, "spread_in_decades": 0.5}, {"celsius": 1000, "log10_per_second": {"r²SCAN+rVV10": 11.3, "HSE06-D3(BJ)": 10.8, "rev-vdW-DF2": 11.2, "RPBE": null}, "spread_in_decades": 0.5}]}, {"of": "Backwards from the path's end over the saddle.", "rates": [{"celsius": 400, "log10_per_second": {"r²SCAN+rVV10": 3.2, "HSE06-D3(BJ)": 3.5, "rev-vdW-DF2": 5.4, "RPBE": 5.0}, "spread_in_decades": 2.2}, {"celsius": 600, "log10_per_second": {"r²SCAN+rVV10": 5.4, "HSE06-D3(BJ)": 5.7, "rev-vdW-DF2": 7.1, "RPBE": 6.8}, "spread_in_decades": 1.7}, {"celsius": 800, "log10_per_second": {"r²SCAN+rVV10": 6.8, "HSE06-D3(BJ)": 7.0, "rev-vdW-DF2": 8.2, "RPBE": 7.9}, "spread_in_decades": 1.4}, {"celsius": 1000, "log10_per_second": {"r²SCAN+rVV10": 7.8, "HSE06-D3(BJ)": 8.0, "rev-vdW-DF2": 8.9, "RPBE": 8.7}, "spread_in_decades": 1.1}]}]}, "notes": ["HSE06-D3(BJ)'s values are less sure, since the program warned of the surface before the step, the path's start, the saddle and the path's end (dispersion reference change)."], "states": {"about": "All of these are r²SCAN+rVV10's, unless a key names another method. An atom's number is its place in the cell, and a bonded neighbour is any atom within about 1.3 times the sum of the covalent radii, which at a saddle can be a mere contact. Energies count from the surface before the step, with any arriving gas far away. An imaginary wavenumber is from DFT's curvature along a direction that the optimiser's model gave, so its size is a lower limit. Stiff vibrations are the harmonic ones above 1300 cm⁻¹, of the atoms around the reacting bonds alone. Bader's charges are left out where their basins were doubtful, and on a slab with covalent bonds between like atoms, where their signs can mislead. Löwdin's are on another scale, and are too positive by the electrons that their orbitals miss, as their mean shows. Atoms' moments are Hirshfeld's. A slab's gap and edges are those of the whole thin slab at its k-points, surface states and underside included, so they aren't the material's own. Those points omit Γ, so they can overstate even the slab's gap, and serve only to compare states. Where a molecule has no bound empty level, its LUMO is a state of its box. The dipole is the whole cell's, and is positive where its positive end is on top.", "in_order": [{"state": "the surface before the step", "is": "a minimum", "bonded_neighbours_Å": {"Si11": "Si27 2.32, Si23 2.33, Si12 2.34", "Ge15": "Si16 2.45, Si27 2.47, Si31 2.47"}, "loewdin_charges_e": {"Si11": 0.24, "Ge15": -0.16, "mean of all atoms": 0.04}, "gap_eV": {"r²SCAN+rVV10": 0.59, "HSE06-D3(BJ)": 0.97}, "band_edges_from_the_vacuum_eV": {"r²SCAN+rVV10": {"highest_filled": -5.33, "lowest_empty": -4.74}, "HSE06-D3(BJ)": {"highest_filled": -5.49, "lowest_empty": -4.53}}, "dipole_e_Å": -0.3}, {"state": "the arriving gas", "is": "a molecule of AsH₃", "lengths_Å": {"As145–H146": 1.52}, "stiff_vibrations_per_cm": [2189, 2204, 2204], "bonded_neighbours_Å": {"As145": "H148 1.52, H147 1.52, H146 1.52", "H146": "As145 1.52"}, "loewdin_charges_e": {"As145": 0.09, "H146": 0.03, "mean of all atoms": 0.04}, "homo_lumo_gap_eV": {"r²SCAN+rVV10": 6.79, "HSE06-D3(BJ)": 6.85}}, {"state": "the path's start", "is": "a minimum", "energy_eV": -0.99, "lengths_Å": {"As145–Si11": 2.42, "H146–Ge15": 3.68, "As145–H146": 1.5}, "stiff_vibrations_per_cm": [2138, 2262, 2280], "bonded_neighbours_Å": {"Si11": "Si27 2.35, Si23 2.36, Si12 2.42, As145 2.42", "Ge15": "Si16 2.44, Si31 2.46, Si27 2.47", "As145": "H147 1.50, H146 1.50, H148 1.51, Si11 2.42", "H146": "As145 1.50"}, "loewdin_charges_e": {"Si11": 0.12, "Ge15": -0.23, "As145": 0.44, "H146": 0.07, "mean of all atoms": 0.04}, "gap_eV": {"r²SCAN+rVV10": 0.61, "HSE06-D3(BJ)": 0.99}, "dipole_e_Å": 0.2}, {"state": "the saddle", "is": "a saddle", "energy_eV": -0.61, "lengths_Å": {"As145–Si11": 2.37, "H146–Ge15": 1.9, "As145–H146": 1.78}, "angles_deg": {"H146–As145–Si11": 98, "As145–H146–Ge15": 141}, "imaginary_wavenumber_per_cm": 774, "stiff_vibrations_per_cm": [2188, 2227], "bonded_neighbours_Å": {"Si11": "Si23 2.36, Si27 2.37, Si12 2.43, As145 2.37", "Ge15": "H146 1.90, Si16 2.43, Si31 2.44, Si27 2.44", "As145": "H147 1.50, H148 1.51, H146 1.78, Si11 2.37", "H146": "As145 1.78, Ge15 1.90"}, "loewdin_charges_e": {"Si11": 0.11, "Ge15": -0.17, "As145": 0.27, "H146": 0.05, "mean of all atoms": 0.04}, "gap_eV": {"r²SCAN+rVV10": 0.58, "HSE06-D3(BJ)": 0.94}, "dipole_e_Å": 0.05}, {"state": "the path's end", "is": "a minimum", "energy_eV": -1.95, "lengths_Å": {"As145–Si11": 2.38, "H146–Ge15": 1.53, "As145–H146": 3.84}, "stiff_vibrations_per_cm": [2075, 2121, 2151], "bonded_neighbours_Å": {"Si11": "Si27 2.35, Si23 2.36, Si12 2.40, As145 2.38", "Ge15": "H146 1.53, Si31 2.40, Si27 2.40, Si16 2.44", "As145": "H147 1.52, H148 1.53, Si11 2.38", "H146": "Ge15 1.53"}, "loewdin_charges_e": {"Si11": 0.13, "Ge15": 0.05, "As145": 0.03, "H146": -0.01, "mean of all atoms": 0.04}, "moments_muB": {"cell": 0.0, "Si16": -0.57, "Si12": 0.55}, "gap_eV": {"r²SCAN+rVV10": 0.58, "HSE06-D3(BJ)": 0.94}, "dipole_e_Å": -0.21}]}, "structures": {"about": "Positions in Å of the reacting groups and the atoms that hold them, with the vacuum along +z. The slab is periodic in its plane, so two bonded atoms may be printed a cell apart. The minima and saddles are r²SCAN+rVV10's.", "the path's start": "Si11 8.55 7.69 14.74; Si12 10.90 7.69 15.32; Ge15 8.25 11.51 15.37; Si16 10.54 11.52 14.55; Si23 7.81 5.67 13.75; Si27 7.80 9.70 13.77; Si31 7.78 13.35 13.81; As145 7.35 7.67 16.85; H146 7.57 8.82 17.79; H147 7.58 6.50 17.76; H148 5.85 7.66 16.72", "the saddle": "Si11 8.51 7.71 14.86; Si12 10.91 7.70 15.30; Ge15 8.30 11.46 15.22; Si16 10.63 11.50 14.54; Si23 7.80 5.70 13.83; Si27 7.83 9.64 13.67; Si31 7.75 13.38 13.82; As145 7.57 8.51 16.88; H146 7.87 10.24 16.61; H147 7.99 7.81 18.14; H148 6.09 8.28 16.89", "the path's end": "Si11 8.35 7.66 14.99; Si12 10.75 7.69 14.93; Ge15 8.42 11.52 15.03; Si16 10.86 11.56 14.94; Si23 7.80 5.70 13.79; Si27 7.78 9.58 13.77; Si31 7.78 13.45 13.75; As145 7.54 7.81 17.22; H146 7.86 11.56 16.46; H147 7.71 6.31 17.43; H148 6.10 7.63 16.74"}, "notes_on_the_results": {"doubts": ["A further relaxation, which began with an unpaired electron on each lone dangling bond, lowered the path's end by 0.19 eV in r²SCAN+rVV10, and the values use that form. The way to it wasn't calculated, and any other state with two such bonds may be too high by about as much.", "The program warned of the lowest product in HSE06-D3(BJ) (dispersion reference change)."]}, "run_times": ["relaxations with the learned potential PET-MAD and D3(BJ) (144 atoms): 31 s on 8 vCPUs (Intel Xeon).", "r²SCAN+rVV10 relaxation in our DFT code, with the learned potential PET-MAD choosing the steps, 16 runs (144 to 150 atoms): 48 to 593 s each on 16 vCPUs (AMD EPYC, Intel Xeon).", "r²SCAN+rVV10 single point in our DFT code, with a search for lower electronic states, 18 runs (144 to 148 atoms): 133 to 990 s each on 16 vCPUs (AMD EPYC, AMD EPYC 9755, Intel Xeon, Intel Xeon 6975P-C).", "search for the step's paths with the learned potential PET-MAD and D3(BJ) (148 atoms): 2,154 s on 16 vCPUs (AMD EPYC).", "r²SCAN+rVV10 relaxation of a molecule in our DFT code, with the learned potential PET-MAD choosing the steps (4 atoms): 14 s on 8 vCPUs (AMD EPYC).", "r²SCAN+rVV10 single point of a molecule in our DFT code, with a search for lower electronic states (4 atoms): 15 s on 8 vCPUs (AMD EPYC).", "r²SCAN+rVV10 search for saddles and their ends in our DFT code, with the learned potential PET-MAD choosing the steps (148 atoms): 949 s on 16 vCPUs (AMD EPYC).", "search for the lowest product with the learned potential PET-MAD and D3(BJ) (148 atoms): 406 s on 16 vCPUs (AMD EPYC).", "rev-vdW-DF2 single point in our DFT code, with a search for lower electronic states, 2 runs (144 to 148 atoms): 59 to 300 s each on 16 vCPUs (AMD EPYC, AMD EPYC 9755).", "RPBE single point in our DFT code, with a search for lower electronic states, 2 runs (144 to 148 atoms): 63 to 224 s each on 16 vCPUs (AMD EPYC 9755, Intel Xeon).", "HSE06-D3(BJ) single point in our DFT code, with a search for lower electronic states (148 atoms): 25 s on one H100.", "rev-vdW-DF2 single point of a molecule in our DFT code, with a search for lower electronic states (4 atoms): 11 s on 8 vCPUs (AMD EPYC).", "RPBE single point of a molecule in our DFT code, with a search for lower electronic states (4 atoms): 7 s on 8 vCPUs (AMD EPYC).", "HSE06-D3(BJ) single point of a molecule in our DFT code, with a search for lower electronic states (4 atoms): 12 s on 8 vCPUs (AMD EPYC).", "HSE06-D3(BJ) single point in our DFT code, with a search for lower electronic states (144 atoms): 21 s on one H200.", "rev-vdW-DF2 single points on 3 structures in our DFT code, with a search for lower electronic states (148 atoms): 340 s on 16 vCPUs (AMD EPYC).", "RPBE single points on 3 structures in our DFT code, with a search for lower electronic states (148 atoms): 317 s on 16 vCPUs (Intel Xeon).", "HSE06-D3(BJ) single points on 3 structures in our DFT code, with a search for lower electronic states (148 atoms): 3,918 s on 16 vCPUs (Intel Xeon).", "r²SCAN+rVV10 force constants by finite differences in our DFT code, 4 runs (144 to 148 atoms): 428 to 6,843 s each on 16 vCPUs (AMD EPYC, Intel Xeon).", "r²SCAN+rVV10 force constants by finite differences in our DFT code (4 atoms): 38 s on 8 vCPUs (AMD EPYC)."]}